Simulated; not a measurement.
{"formula": "BaSe3", "space_group": "Cmcm", "property": "spin–orbit splittings at the band edges", "method": {"name": "r²SCAN with spin–orbit coupling", "program": "dft", "known_error": "In our tests on 11 semiconductors with no atom heavier than tellurium, r²SCAN's split-off energies were typically 5% under the measured ones (in Carrier and Wei, arXiv:cond-mat/0403409), while its gaps are usually too narrow, and its spin splittings have had only one test against measurement (Sakano et al., arXiv:1205.3005)."}, "notes": ["The bands, and so the gap, were made self-consistent with spin–orbit coupling, with no atom moved.", "The crystal has an inversion, which with time reversal keeps every level twofold, so no band's spins are split.", "Coordinates of k are in the reciprocal axes of the conventional cell."], "caution": "The crystal's structure or ground state is in some doubt; see the notes after the results.", "structure": {"cell": {"a": 8.338, "b": 10.664, "c": 5.956}, "sites": [["Ba", "4c", 0, 0.1476, 0.25], ["Se", "4c", 0, 0.7253, 0.25], ["Se", "8g", 0.2143, 0.8708, 0.25]], "relaxed_in": "r²SCAN+rVV10", "starting_structure": "a calculated one from the Alexandria database"}, "values": {"r²SCAN_gap_without_the_coupling_eV": 0.34, "r²SCAN_gap_with_the_coupling_eV": 0.33, "valence_top_at": "zone-boundary point k = (0, 1, 0)", "conduction_bottom_at": "zone-boundary point k = (0, 1, 0)", "valence_spin_splitting_meV": 0, "valence_spin_splitting_coefficient_α_eV_Å": 0, "conduction_spin_splitting_meV": 0, "conduction_spin_splitting_coefficient_α_eV_Å": 0}, "measured": ["Measured on BaSe3 (P-421m): band gap 1.6 eV (powder, optical absorption edge)."], "ground_state": {"method": "r²SCAN+rVV10", "program": "dft", "energy_above_hull_meV_per_atom": 88, "magnetic_order": "none"}, "notes_on_the_results": {"notes": ["Without the coupling, neither edge is a threefold level that lies clear of the other bands, so no split-off energy is given.", "The remaining notes are on the crystal's structure and ground state.", "The crystal lies 88 meV per atom above another structure of this formula, a measured one (COD 7221478) in space group P-42_1m.", "In r²SCAN+rVV10, a gap as narrow as this crystal's is often half the real one, or less."]}, "run_times": {"this_property": ["r²SCAN single point, 2 runs (8 atoms): 5 s (36 k-points) and 8 s (160 k-points) on 4 vCPUs (AMD EPYC).", "r²SCAN single point with band energies (8 atoms, 90 k-points, bands at 96 k-points): 12 s on 16 vCPUs (Intel Xeon).", "r²SCAN single point with band energies (8 atoms, 90 k-points, bands at 4 k-points): 7 s on 4 vCPUs (AMD EPYC).", "r²SCAN+SOC single point with band energies (8 atoms, 75 k-points, with a search for the band edges over many further k-points): 18 s on 16 vCPUs (Intel Xeon).", "Together these used 9.3 vCPU-minutes."]}}